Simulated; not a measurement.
{"material": "amorphous Ti₆₅Ga₁₃La₁₂Hf₁₀ oxide", "nominal_atomic_percent": {"Ga": 4.52, "Hf": 3.48, "La": 4.17, "O": 65.22, "Ti": 22.61}, "how_its_cells_were_made": "The learned potential PET-MAD-S 1.6 cooled 6 melts of about 102 atoms (starting temperature 3000 to 3400 K) at 66 to 74 K/ps, with its pressure corrected to DFT's, to 45% of their starting temperature, and then to 300 K in a few ps. VASP, in r²SCAN+rVV10 without spin, then relaxed each glass's atoms and volume at 0 K. Springs kept the hot anions from pairing. So fast a quench leaves more disorder than a real glass has, and the composition may really crystallise or unmix.", "cells": 6, "density": {"method": "The volume that VASP's r²SCAN+rVV10 gave after the learned potential's quench.", "known_error": "It was 4% from the measured density (root mean square) in 45 oxide glasses and dense films.", "g_per_cm3": 5.1}, "thermal_conductivity": {"method": "Calculated by the harmonic theory of Allen and Feldman, in r²SCAN+rVV10 without spin, by our plane-wave PAW DFT code. That relaxed each cell's atoms again at its volume, to 0.003 eV/Å, and found its force constants by perturbation theory, at 500 eV and Γ. They were interpolated to 4×4×4 wavevectors, with the long-ranged forces of the Born charges. A mode's diffusivity sums its couplings to the others by the heat flux, and we gave that sum's delta function a Gaussian's standard deviation of 1.1 to 1.2 meV, which is four spacings of the lower half of the modes. The modes have Bose–Einstein statistics, and the structure is frozen at every temperature. Anharmonicity, the long free paths of sound waves, any electrons' heat and a film's interfaces are left out.", "known_error": "It usually reads low, and it failed its check on films. For about 55 bulk oxide glasses at room temperature, it gave a median 0.8 of the measured value, and 0.65 to 1.1 for eight in ten. About a quarter of those were measured as diffusivities, which we multiplied by our own heat capacities. For 19 oxide and nitride films the median was 0.8 too, but that range was 0.5 to 1.6, and it predicted the changes between one laboratory's films no better than assuming none. In–Zn and In–Ga–Zn oxides read 0.45 to 0.75, and no oxide of Hf or Zr could be checked. Other temperatures are nearly unchecked, and the cold values can be much lower still, as Si₃N₄'s was at 100 K.", "numerical_tests": "In tests on three to fourteen oxide cells each, other k-points, a higher cutoff or HSE06 moved the value at 300 K by under 2%. Twice the atoms moved Al₂O₃'s by 2%, and SiO₂'s by −1 ± 8%. VASP's force constants, with our own sum, agreed within 3% in two cells.", "cautions": ["Some of these results are doubtful; see the notes after them."], "at_300_k_w_per_m_k": 1.01, "its_standard_error_over_the_cells": 0.01, "by_cell_at_300_k_w_per_m_k": {"1": 1.05, "2": 0.968, "3": 0.974, "4": 1.04, "5": 1.01, "6": 1.0}, "thermal_diffusivity_at_300_k_mm2_per_s": 0.389, "by_temperature_w_per_m_k": {"100 K": 0.458, "150 K": 0.666, "200 K": 0.819, "250 K": 0.929, "300 K": 1.01, "400 K": 1.11, "500 K": 1.16, "600 K": 1.2}, "notes_on_the_results": {"cautions": ["In cell 2, some interpolated modes away from Γ are imaginary, and are left out."]}}, "minimum_thermal_conductivity": {"method": "Cahill and Pohl's formula, for comparison, with the speeds of sound from Voigt's averages of VASP's r²SCAN+rVV10 elastic constants. For those a learned potential proposed how the ions follow a strain.", "known_error": "For about 75 oxides and nitrides, the value at 300 K was a median 1.0 times the measured one, and 0.7 to 1.6 for eight in ten. Such cells' Young's moduli average about a fifth under the measured ones, so the speeds are probably a tenth low.", "longitudinal_and_transverse_speeds_km_per_s": [5.67, 3.06], "at_300_k_w_per_m_k": 1.1, "at_high_temperature_w_per_m_k": 1.3}, "thermodynamics": {"method": "Our harmonic sums over the same r²SCAN+rVV10 modes of our DFT code, at constant volume.", "known_error": "They weren't checked against measurements. They leave out anharmonicity, expansion, the glass transition and the configurational entropy.", "heat_capacity_j_per_g_k": {"100 K": 0.196, "150 K": 0.306, "200 K": 0.394, "250 K": 0.459, "300 K": 0.508, "400 K": 0.57, "500 K": 0.605, "600 K": 0.627}, "vibrational_entropy_at_300_k_j_per_k_and_mole_of_atoms": 18.5, "zero_point_energy_mev_per_atom": 71.4}, "vibrations": {"method": "Our sums over the same harmonic r²SCAN+rVV10 modes and Allen–Feldman diffusivities of our DFT code, with the cells pooled. A participation ratio is 1 where all atoms share a mode's energy equally.", "known_error": "They weren't checked against measurements. In four cells of various glasses, VASP's wavenumbers agreed within about 5 cm⁻¹ (root mean square). So small a cell describes the lowest band poorly, and overstates a localised mode's participation ratio.", "columns": ["per cent of the modes", "their mean diffusivity in mm²/s", "per cent of the conductivity at 300 K", "their mean participation ratio at Γ", "per cent of the infrared intensity at Γ, by the Born charges of every cell"], "by_wavenumber_per_cm": {"0 to 50": [1.3, 0.969, 4.4, 0.15, 0.2], "50 to 100": [5.8, 0.543, 10.7, 0.18, 0.9], "100 to 150": [8.3, 0.447, 12.5, 0.31, 2.2], "150 to 200": [8.4, 0.426, 11.7, 0.42, 4.0], "200 to 250": [8.8, 0.398, 11.1, 0.45, 7.1], "250 to 300": [8.5, 0.393, 10.0, 0.46, 9.1], "300 to 350": [8.1, 0.38, 8.7, 0.44, 9.1], "350 to 400": [7.7, 0.358, 7.3, 0.45, 9.8], "400 to 450": [7.1, 0.317, 5.6, 0.42, 10.0], "450 to 500": [6.7, 0.289, 4.5, 0.39, 10.3], "500 to 550": [6.1, 0.283, 3.6, 0.34, 9.6], "550 to 600": [5.2, 0.285, 2.8, 0.31, 8.7], "600 to 650": [4.4, 0.292, 2.2, 0.29, 5.9], "650 to 700": [3.2, 0.309, 1.5, 0.29, 4.4], "700 to 750": [2.9, 0.305, 1.2, 0.27, 2.8], "750 to 800": [3.0, 0.276, 1.0, 0.23, 2.1], "800 to 850": [2.4, 0.244, 0.6, 0.18, 2.0], "850 to 900": [1.5, 0.222, 0.3, 0.1, 1.0], "900 to 950": [0.5, 0.124, 0.1, 0.06, 0.6], "950 to 1000": [0.1, 0.232, 0.0, 0.02, 0.3]}}, "dielectric_response": {"method": "Perturbation theory in r²SCAN+rVV10 by our DFT code, on a shifted 2×2×2 mesh, with the ions' part from the harmonic modes at Γ. One soft mode can dominate that part in a cell, so these are medians over every cell.", "known_error": "These weren't themselves checked against measurements. In 356 oxide cells both constants were a median 2% above those of a method in VASP, whose static constant erred by about 25% against measured oxides. That one was 1.6 to 1.8 times too high for five of nine films with much La or Zr, and only 0.4 to 0.6 of the four highest measured constants, those of Nb₂O₅, SrTa₂O₆, LaLuO₃ and a bismuth borate.", "electronic_dielectric_constant": 4.99, "static_dielectric_constant": 28.1, "mean_born_charges_e": {"Ga": 3.41, "Hf": 5.37, "La": 4.49, "O": -2.55, "Ti": 5.04}}, "run_times": ["r²SCAN+rVV10 relaxation, perturbation theory with a field and Allen–Feldman sums in our DFT code, 6 runs (101 to 103 atoms): 626 to 740 s each on 16 vCPUs (AMD EPYC)."]}